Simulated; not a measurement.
{"property": "capture of carriers at a defect's level", "host": "silicon", "formula": "Si", "space_group": "Fd-3m", "defect": "Se on a site of Si next to an interstitial Ni", "symbol": "Se_Si–Ni_i", "level": "(+1/0)", "series": ["Capture at the levels of Se_Si–Ni_i in silicon", "Capture at the (+1/0) level of Se_Si in silicon, alone and with a neighbouring defect", "Capture at the (+1/0) level of Ni_i in silicon, alone and with a neighbouring defect"], "method": "Every value is calculated by DFT, and not measured, in our plane-wave PAW DFT code. Each is under its method's name: the screened hybrid HSE06; DD-r²SCAN, which is r²SCAN with a share of 1/ε∞ = 0.089 of unscreened exact exchange; the middle-range hybrid HISS; or plain r²SCAN, whose gap is too narrow. The cell has 216 sites, on r²SCAN's lattice, with a shifted 2×2×2 k-mesh and smooth cutoffs centred on 360 eV (HSE06 and HISS) and 480 eV (DD-r²SCAN and r²SCAN). Each charge's start came from a search of many sites, shapes and spins in r²SCAN and HSE06, on an earlier build. HSE06 relaxed those starts. To find two states that a downhill path joins, one charge's structure is then given the other charge and relaxed. Each method relaxed both states at those spins, and followed each along the line through the minima, with closed shells kept unpolarised. Lower electronic states were searched for at both minima's structures, and not at the other points. The points take a looser SCF tolerance than the default, which moved a test's energy by under 0.2 meV. Where the carrier leaves its orbital on the defect, the difference of the two curves is extended as a straight line. Levels have Kumagai and Oba's correction (Phys. Rev. B 89, 195205), and count from that method's own band edges. Cross-sections follow Alkauskas, Yan and Van de Walle (Phys. Rev. B 90, 075202), on each method's anharmonic curves. All take HSE06's electron–phonon coupling with the bands within 26 meV of the edge, uncorrected for the cell's charge, and a point charge's Sommerfeld factor at HSE06's harmonic mean mass. That analysis is by our own code. There is no spin–orbit coupling, dispersion term, vibrational entropy or narrowing of the gap by vibrations.", "lab_check": {"result": "This kind missed most of the marks that were set before it was compared with measurements. Only its levels passed. The figures are HSE06's, mostly for Si, Ge and GaN, and no gate oxide or silicon nitride was checked.", "levels": "Passed in HSE06 and DD-r²SCAN, and missed in the other two. 55 of 57 were found, and missed by 0.13 eV on average (10% of the gap), and by up to 0.67. DD-r²SCAN's missed by 0.13, HISS's by 0.18 and r²SCAN's by 0.28. Differences within a host missed by 0.14 eV, which is 90% of their mean size, though those over 0.2 eV had the right sign in 93% of pairs. The only three in oxides (Ga₂O₃ and ZnO) were all about 0.4 eV too shallow (34 to 71% of their depth). HSE06's gaps of GaN and AlN are 8% too narrow, and the other hybrids' 5 to 16% too wide. Oxides' gaps may be further off.", "relaxation_energies": "Missed. 20 were too large by 0.17 eV on average (53% of the measured mean), as an offset and not a factor, and the other hybrids' were larger still. In GaN about 0.07 eV of that comes from how the measured ones are defined. Changes within a host were good to 28%, and those over 0.1 eV had the right sign in 96% of pairs. Ten phonon energies were 37% too low, largely as they leave out the ions beyond the cell.", "light": "Missed. All 16 energies were too low, by 0.45 eV on average (17%; DD-r²SCAN's missed by 12% and HISS's by 11%) and by up to 1.3 in ZnO, though changes over 0.2 eV within a host all had the right sign. Ten widths in GaN were within 11% on average, but their order was unreliable.", "cross_sections": "Missed badly. 30 of 44 got a value. The 16 that release under three times their relaxation energy were off by a median factor of 10, and by up to 10⁵. The other 14 were off by a median factor of about 6,000, and by up to 10¹⁰ or more, nearly all too low, as were all 7 at attractive centres.", "barriers": "Missed. The cross-sections' own had a value for only 11, which missed by 0.02 eV on average, or as much as their size. Of the 16 classical barriers on the curves, 8 were under 0.1 eV, and the rest were 0.12 to 2.3 eV. So a high barrier or a small cross-section here doesn't show that the real capture is slow."}, "known_error": "A random sample, of 69 levels of 25 defects, was repeated in HSE06 in a cell about twice as large, at one k-point. In gaps over 2 eV the levels moved by 0.3% of the gap on average, the relaxation energies by 1.5% of their mean and the barriers by 5% of theirs. In narrower gaps those were 1.3%, 7% and 27%, the last mostly in a few cases. Cross-sections typically moved under twofold, but at worst by over 10⁵ (in Ge). By the later, fuller set of those repeats, about one in nine distances between the minima, and one in seven Huang–Rhys factors, moved by 10% or more. Searching 26 crossings in all coordinates changed their barriers by about 20% of their mean, and lowered 5 by over 0.1 eV. In a small cell, VASP's HSE06 repeated 172 sums of the two relaxation energies to 0.3% of their mean in the wider gaps, and to 0.5% in the narrower. In one more it ended in another electronic state, and was 55% higher. A barrier that rests on an extended curve is rough. Searching 61 defects again, with three times the random moves, found a lower state at 7 of their 183 stable charges (4%).", "definitions": "Q is the mass-weighted distance along the straight line from the higher charge's minimum (x = 0) to the lower's (x = 1). A charge's relaxation energy is its energy at the other's structure above its own minimum. Its phonon energy is from the cell's curvature along Q about that minimum, and its Huang–Rhys factor counts the phonons in its relaxation. A barrier on the curves is the least classical energy at which the two states meet, with the carrier at its band's edge. Tunnelling or a crossing off the line can make a real activation energy far lower, and a repulsive centre's field adds to it. Marcus's is (released − λ)²/4λ, for the mean relaxation energy λ, where the two are within twofold. A capture is inverted if it releases more than the final charge's relaxation energy. Light's energies are vertical ones, between the level and that band's edge. They're given where they lie in the gap and both charges keep the carrier on the defect, and don't show that it glows. A width is at half height, for a Gaussian. It takes one vibration along the line for all those in the cell, and so is narrower than they would give wherever soft and stiff ones both take part. A cross-section is for direct capture by many phonons alone, into one final structure, and is the coefficient over √(3kT/m), with the density-of-states mass. It leaves out capture through excited or hydrogen-like states, other vibrations, Auger capture and light, so a real one can be far larger. The carrier is taken to be in its band, though many oxides trap holes by themselves. A host's atom between the sites, with an empty site beside it, has sometimes just swung aside by about 1 Å, with its bonds whole. A small v is a vacancy.", "notes_with_values_in_HSE06_unless_they_name_another_method": ["Some of these results are doubtful; see the notes after them."], "band_gap_eV": {"HSE06": 1.14, "DD-r²SCAN": 1.15, "HISS": 1.42, "r²SCAN": 0.77}, "level_above_valence_band_eV": {"HSE06": 0.8, "DD-r²SCAN": 0.75, "HISS": 1.08, "r²SCAN": 0.47}, "distance_between_the_minima_u½Å": {"HSE06": 1.45, "DD-r²SCAN": 1.36, "HISS": 1.71, "r²SCAN": 1.09}, "longest_move_of_an_atom_Å": {"HSE06": 0.14, "DD-r²SCAN": 0.12, "HISS": 0.14, "r²SCAN": 0.1}, "states": [{"charge": 1, "net_spin_μB": 1, "structure_in_HSE06": "One Ni lies between the sites, with 5 Si at 2.31 to 2.41 Å and 1 Se at 2.43 Å. One Se lies on a 4-fold site of Si, with 1 Ni at 2.43 Å and 4 Si at 2.46 to 2.66 Å. Those two atoms are 2.43 Å apart.", "relaxation_energy_eV": {"HSE06": 0.05, "DD-r²SCAN": 0.05, "HISS": 0.07, "r²SCAN": 0.04}, "phonon_energy_meV": {"HSE06": 16, "DD-r²SCAN": 16, "HISS": 16, "r²SCAN": 17}, "Huang_Rhys_factor": {"HSE06": 3.3, "DD-r²SCAN": 3.1, "HISS": 4.5, "r²SCAN": 2.2}}, {"charge": 0, "net_spin_μB": 0, "structure_in_HSE06": "One Ni lies between the sites, with 5 Si at 2.27 to 2.39 Å and 1 Se at 2.62 Å. One Se lies on a 4-fold site of Si, with 4 Si at 2.45 to 2.69 Å and 1 Ni at 2.62 Å. Those two atoms are 2.62 Å apart.", "relaxation_energy_eV": {"HSE06": 0.04, "DD-r²SCAN": 0.04, "HISS": 0.05, "r²SCAN": 0.03}, "phonon_energy_meV": {"HSE06": 12, "DD-r²SCAN": 13, "HISS": 12, "r²SCAN": 14}, "Huang_Rhys_factor": {"HSE06": 3.5, "DD-r²SCAN": 3.3, "HISS": 4.4, "r²SCAN": 2.2}}], "electron_capture": {"reaction": "Se_Si–Ni_i(+1) + e⁻ → Se_Si–Ni_i(0)", "centre": "attractive", "energy_released_eV": {"HSE06": 0.34, "DD-r²SCAN": 0.4, "HISS": 0.34, "r²SCAN": 0.3}, "barrier_on_the_curves_eV": {"HSE06": "over 2.5", "DD-r²SCAN": "over 2.5", "HISS": "over 2.5", "r²SCAN": "not found, as too few points count"}, "Marcus's_barrier_eV": {"HSE06": 0.44, "DD-r²SCAN": 0.69, "HISS": 0.31, "r²SCAN": 0.52}, "emitted_light_eV": {"HSE06": 0.29, "DD-r²SCAN": 0.36, "HISS": 0.29, "r²SCAN": 0.27}, "its_width_at_0_K_eV": {"HSE06": 0.06, "DD-r²SCAN": 0.06, "HISS": 0.06, "r²SCAN": 0.05}, "absorbed_light_that_frees_the_carrier_eV": {"HSE06": 0.39, "DD-r²SCAN": 0.45, "HISS": 0.41, "r²SCAN": 0.34}, "doubts_on_the_cross_section": "In HSE06 the capture releases over three times its relaxation energy, where one vibration gives far too little, and other routes usually take over. An attractive centre often captures much faster through its hydrogen-like states.", "direct_multiphonon_cross_section_at_300_K_cm²": {"HSE06": 2e-22, "DD-r²SCAN": "under 1e-24", "HISS": 4.7e-22}, "in_HSE06": {"coupling_eV_per_u½Å": 0.025, "coupling_taken_at": "Se_Si–Ni_i(0)", "Sommerfeld_factor_at_300_K": 7.4, "coefficient_at_300_K_cm³_per_s": 4.1e-15, "cross_section_cm²": {"150 K": 1.1e-23, "450 K": 1.5e-21}, "its_activation_energy_near_300_K_eV": 0.13}}, "hole_capture": {"reaction": "Se_Si–Ni_i(0) + h⁺ → Se_Si–Ni_i(+1)", "centre": "neutral", "energy_released_eV": {"HSE06": 0.8, "DD-r²SCAN": 0.75, "HISS": 1.08, "r²SCAN": 0.47}, "barrier_rests_on_an_extended_curve_in": "HSE06, DD-r²SCAN, HISS and r²SCAN", "barrier_on_the_curves_eV": {"HSE06": "over 2.5", "DD-r²SCAN": "over 2.5", "HISS": "over 2.5", "r²SCAN": "1.3 to 2.2, by where the extension begins"}, "Marcus's_barrier_eV": {"HSE06": "over 2.5", "DD-r²SCAN": "over 2.5", "HISS": "over 2.5", "r²SCAN": 1.41}, "emitted_light_eV": {"HSE06": 0.75, "DD-r²SCAN": 0.7, "HISS": 1.01, "r²SCAN": 0.44}, "its_width_at_0_K_eV": {"HSE06": 0.06, "DD-r²SCAN": 0.07, "HISS": 0.07, "r²SCAN": 0.06}, "absorbed_light_that_frees_the_carrier_eV": {"HSE06": 0.85, "DD-r²SCAN": 0.79, "HISS": 1.14, "r²SCAN": 0.5}, "doubts_on_the_cross_section": "In HSE06 the capture releases over three times its relaxation energy, where one vibration gives far too little, and other routes usually take over.", "direct_multiphonon_cross_section_at_300_K_cm²": {"HSE06": "under 1e-24", "DD-r²SCAN": "under 1e-24", "HISS": "under 1e-24"}, "in_HSE06": {"coupling_eV_per_u½Å": 0.016, "coupling_taken_at": "Se_Si–Ni_i(+1)", "Sommerfeld_factor_at_300_K": 1.0}}, "agreement_between_methods": {"the_level_lies": {"in the gap's upper half": "HSE06, DD-r²SCAN, HISS and r²SCAN"}, "the_lower_barrier_on_the_curves_is": {"neither, within 0.05 eV or both too high": "HSE06, DD-r²SCAN and HISS"}, "the_electron's_capture_is": {"inverted": "HSE06, DD-r²SCAN, HISS and r²SCAN"}, "the_hole's_capture_is": {"inverted": "HSE06, DD-r²SCAN, HISS and r²SCAN"}, "range_of_λ_among_the_hybrids_as_percent_of_its_mean": 31}, "atoms_in_HSE06": {"orbital_that_takes_the_carrier": "By Löwdin's projections at x = 0.5 and one k-point, which can make like atoms differ, it has 13% on Si7 (mostly p), 11% on Si1 (mostly p), 10% on Se1 (mostly s), 9% on Si6 (mostly p), 9% on Si2 (mostly p) and 6% on Ni1 (mostly s), and 12% on the half of the atoms that is furthest from the defect.", "bonds_and_near_distances_that_change_most_Å_from_+1_to_0": ["Ni1–Se1 2.433 → 2.623", "Si3–Ni1 2.331 → 2.266", "Si7–Se1 2.506 → 2.470", "Si2–Se1 2.656 → 2.691", "Si1–Se1 2.663 → 2.690", "Si5–Ni1 2.409 → 2.392"], "columns": "atom | place at x = 0, in Å from the defect's middle | move to x = 1, in Å | moments at x = 0 and 1, in μB", "nearest_atoms": ["Se1 | -0.24 -1.17 0.24 | -0.02 -0.06 0.02 | 0.07 0.00", "Ni1 | 0.24 1.17 -0.24 | -0.02 0.14 0.02 | 0.06 0.00", "Si1 | 1.24 0.48 1.72 | -0.02 0.02 -0.02 | 0.08 0.00", "Si2 | -1.72 0.47 -1.24 | 0.02 0.03 0.01 | 0.07 0.00", "Si3 | 1.13 3.13 -1.13 | 0.02 0.03 -0.02 | 0.01 0.00", "Si4 | 2.54 1.74 0.20 | -0.01 0.01 0.00 | 0.01 0.00", "Si5 | -0.20 1.73 -2.54 | 0.00 0.01 0.00 | 0.01 0.00", "Si6 | 1.21 -2.52 -1.21 | -0.01 -0.03 0.02 | 0.08 0.00", "Si7 | -1.73 -2.54 1.73 | 0.00 -0.05 0.00 | 0.12 0.00"]}, "curves_in_HSE06": {"columns": "x | Q in u½Å | the cell's energy in eV above its own minimum, of Se_Si–Ni_i(+1) | of Se_Si–Ni_i(0). Brackets mark a point that the curve leaves out, as one charge's electrons are changing their state there or before it, and a dash one that wasn't obtained.", "points": ["-3.48 | -5.04 | 2.691 | 2.940", "-2.90 | -4.19 | 1.482 | 1.716", "-2.22 | -3.21 | 0.675 | 0.883", "-1.52 | -2.20 | 0.248 | 0.417", "0.00 | 0.00 | 0.000 | 0.044", "0.25 | 0.36 | 0.004 | 0.024", "0.50 | 0.72 | 0.014 | 0.010", "0.75 | 1.08 | 0.031 | 0.003", "1.00 | 1.45 | 0.052 | 0.000", "2.87 | 4.15 | 0.353 | 0.139", "4.82 | 6.97 | 0.972 | 0.632", "6.56 | 9.48 | (1.841) | 1.413", "8.38 | 12.11 | (3.182) | 2.657"]}, "host_crystal": {"primitive_cell_Å": ["0.0000 2.7221 -2.7221", "-2.7221 -2.7221 0.0000", "0.0000 2.7221 2.7221"], "supercell_matrix": [[-3, -6, -3], [-3, 0, 3], [-3, 0, -3]], "nearest_image_Å": 16.3, "means_over_directions_in_HSE06": {"optical_permittivity": 11.22, "static_permittivity": 11.2}, "masses_of_one_band_and_valley_in_HSE06": {"electron": {"density_of_states": 0.32, "harmonic_mean": 0.26}, "hole": {"density_of_states": 0.57, "harmonic_mean": 0.22}}}, "notes_on_the_results": {"notes_with_values_in_HSE06_unless_they_name_another_method": ["In HSE06, DD-r²SCAN and HISS the bound on the electron's barrier holds only on this straight line. Two parabolas with the mean relaxation energy would cross at under half that height, so a bent path may be far lower."]}, "run_times": ["HSE06 relaxation and search for lower electronic states in our DFT code, 3 runs (217 atoms): 37 to 46 s each on one H100.", "HSE06 in our DFT code: both charges' relaxations, the points of both curves, and the searches for lower electronic states (217 atoms): 409 s on one H100.", "HSE06 relaxation of the perfect supercell, and band edges in the primitive cell, in our DFT code (216 atoms): 15 s on one H200.", "HSE06 electron–phonon couplings with the band edges in our DFT code (217 atoms): 356 s on one H100.", "DD-r²SCAN in our DFT code: both charges' relaxations, the points of both curves, and the searches for lower electronic states (217 atoms): 777 s on one H100.", "DD-r²SCAN relaxation of the perfect supercell, and band edges in the primitive cell, in our DFT code (216 atoms): 21 s on one H100.", "HISS in our DFT code: both charges' relaxations, the points of both curves, and the searches for lower electronic states (217 atoms): 478 s on one H100.", "HISS relaxation of the perfect supercell, and band edges in the primitive cell, in our DFT code (216 atoms): 27 s on one H200.", "r²SCAN in our DFT code: both charges' relaxations, the points of both curves, and the searches for lower electronic states (217 atoms): 5,455 s on 32 vCPUs (Intel Xeon).", "r²SCAN relaxation of the perfect supercell, and band edges in the primitive cell, in our DFT code (216 atoms): 62 s on 32 vCPUs (AMD EPYC)."]}